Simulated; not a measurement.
{"formula": "Sr5CaTe6", "space_group": "C2/m", "property": "infrared spectrum", "method": {"name": "r²SCAN+rVV10, from the harmonic vibrations at Γ and the Born charges, with the response to a field in r²SCAN", "program": "dft", "known_error": "In our tests of r²SCAN on 200 measured infrared and Raman lines of 41 crystals, half of the frequencies were within 1.6% and nine in ten within 7%, soft ones worst, but no intensity was compared with a measurement."}, "notes": ["By symmetry, the optical modes are 7Ag + 8Bg, seen in Raman spectra alone; and 7Au + 11Bu, seen in infrared spectra alone.", "Only a few kinds of bond are examined in naming a mode's motion, so it may also stretch others.", "The lines are at their harmonic, transverse frequencies. Stability away from Γ wasn't calculated. Intensities are areas, averaged over directions and for a mole of the formula as it's written. A relative one has the largest as 100, and is null where symmetry forbids the line. Brackets give the direction of the field that is absorbed. Only the main shares of the kinetic energy are given.", "The values leave out spin–orbit coupling.", "The remaining notes are on the crystal's structure and ground state.", "The gap in r²SCAN+rVV10 is typically 20 to 30% too narrow, by our tests.", "With spin–orbit coupling a gap in r²SCAN+rVV10 is usually too narrow, so it needn't be nearer the real one than the gap without."], "caution": "Some of these results are doubtful; see the notes after them.", "structure": {"cell": {"a": 8.102, "b": 14.033, "c": 8.101, "beta": 109.48}, "sites": [["Sr", "2a", 0, 0, 0], ["Sr", "4g", 0, 0.3318, 0], ["Sr", "4h", 0, 0.1662, 0.5], ["Ca", "2d", 0, 0.5, 0.5], ["Te", "4i", 0.2561, 0, 0.7462], ["Te", "8j", 0.2449, 0.3368, 0.7455]], "relaxed_in": "r²SCAN+rVV10", "starting_structure": "a calculated one from the Alexandria database"}, "values": {"infrared_active_lines": 18, "strongest_line_cm-1": 129, "its_intensity_km_per_mol": 539, "total_intensity_km_per_mol": 2105, "highest_polar_longitudinal_frequency_cm-1": 184, "lines": [{"frequency_cm-1": 67, "symmetry": "Bg", "relative_intensity": null, "raman_active": true, "kinetic_energy": "Te 60%, Sr 40%"}, {"frequency_cm-1": 69, "symmetry": "Bu (⊥ b)", "relative_intensity": 0, "raman_active": false, "kinetic_energy": "Te 62%, Sr 35%"}, {"frequency_cm-1": 69, "symmetry": "Ag", "relative_intensity": null, "raman_active": true, "kinetic_energy": "Te 61%, Sr 39%"}, {"frequency_cm-1": 71, "symmetry": "Bg", "relative_intensity": null, "raman_active": true, "kinetic_energy": "Te 66%, Sr 34%"}, {"frequency_cm-1": 73, "symmetry": "Au (∥ b)", "relative_intensity": 0, "raman_active": false, "kinetic_energy": "Te 67%, Sr 30%"}, {"frequency_cm-1": 74, "symmetry": "Bu (⊥ b)", "relative_intensity": 0, "raman_active": false, "kinetic_energy": "Te 65%, Sr 33%"}, {"frequency_cm-1": 76, "symmetry": "Bg", "relative_intensity": null, "raman_active": true, "kinetic_energy": "Te 69%, Sr 31%"}, {"frequency_cm-1": 80, "symmetry": "Bu (⊥ b)", "relative_intensity": 2, "raman_active": false, "kinetic_energy": "Te 77%, Sr 17%"}, {"frequency_cm-1": 85, "symmetry": "Ag", "relative_intensity": null, "raman_active": true, "kinetic_energy": "Te 96%"}, {"frequency_cm-1": 88, "symmetry": "Bg", "relative_intensity": null, "raman_active": true, "kinetic_energy": "Te 91%"}, {"frequency_cm-1": 95, "symmetry": "Ag", "relative_intensity": null, "raman_active": true, "kinetic_energy": "Te 94%"}, {"frequency_cm-1": 97, "symmetry": "Ag", "relative_intensity": null, "raman_active": true, "kinetic_energy": "Te 89%"}, {"frequency_cm-1": 98, "symmetry": "Au (∥ b)", "relative_intensity": 3, "raman_active": false, "kinetic_energy": "Te 86%"}, {"frequency_cm-1": 100, "symmetry": "Au (∥ b)", "relative_intensity": 0, "raman_active": false, "kinetic_energy": "Te 88%"}, {"frequency_cm-1": 101, "symmetry": "Bu (⊥ b)", "relative_intensity": 5, "raman_active": false, "kinetic_energy": "Sr 86%", "motion": "stretches Sr–Te"}, {"frequency_cm-1": 101, "symmetry": "Au (∥ b)", "relative_intensity": 3, "raman_active": false, "kinetic_energy": "Sr 80%, Te 15%", "motion": "stretches Sr–Te"}, {"frequency_cm-1": 109, "symmetry": "Bg", "relative_intensity": null, "raman_active": true, "kinetic_energy": "Sr 66%, Te 34%", "motion": "stretches Sr–Te"}, {"frequency_cm-1": 110, "symmetry": "Ag", "relative_intensity": null, "raman_active": true, "kinetic_energy": "Te 96%"}, {"frequency_cm-1": 111, "symmetry": "Bu (⊥ b)", "relative_intensity": 21, "raman_active": false, "kinetic_energy": "Sr 77%, Te 21%", "motion": "stretches Sr–Te"}, {"frequency_cm-1": 115, "symmetry": "Bg", "relative_intensity": null, "raman_active": true, "kinetic_energy": "Sr 81%, Te 19%", "motion": "stretches Sr–Te"}, {"frequency_cm-1": 116, "symmetry": "Bu (⊥ b)", "relative_intensity": 14, "raman_active": false, "kinetic_energy": "Sr 59%, Te 36%", "motion": "stretches Sr–Te"}, {"frequency_cm-1": 126, "symmetry": "Au (∥ b)", "relative_intensity": 89, "raman_active": false, "kinetic_energy": "Sr 59%, Te 38%", "motion": "stretches Sr–Te"}, {"frequency_cm-1": 126, "symmetry": "Ag", "relative_intensity": null, "raman_active": true, "kinetic_energy": "Sr 65%, Te 35%", "motion": "stretches Sr–Te"}, {"frequency_cm-1": 129, "symmetry": "Bu (⊥ b)", "relative_intensity": 100, "raman_active": false, "kinetic_energy": "Sr 53%, Te 28%, Ca 18%", "motion": "stretches Sr–Te"}, {"frequency_cm-1": 130, "symmetry": "Bu (⊥ b)", "relative_intensity": 73, "raman_active": false, "kinetic_energy": "Sr 55%, Te 35%", "motion": "stretches Sr–Te"}, {"frequency_cm-1": 131, "symmetry": "Au (∥ b)", "relative_intensity": 11, "raman_active": false, "kinetic_energy": "Sr 59%, Te 38%", "motion": "stretches Sr–Te"}, {"frequency_cm-1": 132, "symmetry": "Ag", "relative_intensity": null, "raman_active": true, "kinetic_energy": "Sr 71%, Te 29%", "motion": "stretches Sr–Te"}, {"frequency_cm-1": 132, "symmetry": "Bu (⊥ b)", "relative_intensity": 13, "raman_active": false, "kinetic_energy": "Sr 59%, Te 34%", "motion": "stretches Sr–Te"}, {"frequency_cm-1": 134, "symmetry": "Bg", "relative_intensity": null, "raman_active": true, "kinetic_energy": "Sr 79%, Te 21%", "motion": "stretches Sr–Te"}, {"frequency_cm-1": 136, "symmetry": "Bg", "relative_intensity": null, "raman_active": true, "kinetic_energy": "Sr 61%, Te 39%", "motion": "stretches Sr–Te"}, {"frequency_cm-1": 153, "symmetry": "Bu (⊥ b)", "relative_intensity": 21, "raman_active": false, "kinetic_energy": "Ca 81%", "motion": "stretches Ca–Te"}, {"frequency_cm-1": 154, "symmetry": "Au (∥ b)", "relative_intensity": 24, "raman_active": false, "kinetic_energy": "Ca 83%", "motion": "stretches Ca–Te"}, {"frequency_cm-1": 169, "symmetry": "Bu (⊥ b)", "relative_intensity": 11, "raman_active": false, "kinetic_energy": "Ca 55%, Sr 44%", "motion": "stretches Ca–Te"}]}, "ground_state": {"method": "r²SCAN+rVV10", "program": "dft", "energy_above_hull_meV_per_atom": 6, "magnetic_order": "none"}, "notes_on_the_results": {"notes": ["The second strongest line, at 126 cm⁻¹, is 89% as strong as the strongest, so a small error could make them change places.", "The Born charges, as means over directions and each element's atoms, are 2.36 for Sr, 2.38 for Ca and −2.36 for Te."]}, "run_times": {"this_property": ["r²SCAN+rVV10 finite-difference Γ-point phonons with their ground state (12 atoms, 36 k-points): 2.2 min on 16 vCPUs (AMD EPYC).", "r²SCAN DFPT permittivity and Born charges with their ground state (12 atoms, 36 k-points, further k-points of its own for the field's response): 34 s on 16 vCPUs (AMD EPYC).", "Together these used 44 vCPU-minutes."]}}